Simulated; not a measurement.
{"formula": "Hf4BiSbP2", "space_group": "P-6m2", "property": "Mössbauer parameters", "of": {"nucleus": "121Sb"}, "method": {"name": "r²SCAN", "program": "dft", "known_error": "In our tests its isomer shifts missed 16 measured ones by 0.5 mm/s on average, and its quadrupole couplings missed 83 measured ones of various elements, three of them Sb's, by 10% in the median."}, "notes": ["The parameters are for atoms at rest. Velocities are for the γ ray of 37.13 keV. The coupling is eQVzz, for the ground level's tabulated quadrupole moment Q of −543 mb (Stone, IAEA, INDC(NDS)-0833, 2021).", "The isomer shift is against InSb, from the density at the nucleus by a straight line that is fitted to the measured shifts of 16 sites. In our tests that line put InSb itself at +0.47 mm/s, and not at zero. How well it ranks similar crystals hasn't been tested.", "Spin–orbit coupling is left out, which can move the gradients at and beside Hf, Bi and Sb. In our tests it moved some heavy elements' by next to nothing, and Bi's in Bi₂Se₃ by over half."], "values": {"sites": {"Sb": {"isomer_shift_mm_per_s": 1.61, "quadrupole_coupling_mm_per_s": 1.51, "Vzz_1e21_V_per_m2": -3.43, "asymmetry": 0, "Vzz_axis": "along c"}}}, "structure": {"cell": {"a": 3.82, "c": 13.222}, "sites": [["Hf", "2g", 0, 0, 0.3543], ["Hf", "2h", "1/3", "2/3", 0.1538], ["Bi", "1a", 0, 0, 0], ["Sb", "1d", "1/3", "2/3", 0.5], ["P", "2i", "2/3", "1/3", 0.2532]], "relaxed_in": "r²SCAN", "starting_structure": "a calculated one from the Open Quantum Materials Database"}, "ground_state": {"method": "r²SCAN", "program": "dft", "energy_above_hull_meV_per_atom": 0, "magnetic_order": "none"}, "notes_on_the_results": {"notes": ["By Löwdin's projections, Sb's valence shell holds 1.50 s and 3.71 p electrons, of which the p orbital along the axis of Vzz holds 1.28 electrons, and the two across it 1.22 each on average. These counts move charge from anions to cations, so they compare only between sites with like neighbours, and to about 0.03 electron. In our tests an imbalance of under 0.2 electron followed the gradient poorly. In a few test crystals an s electron was worth about −19 mm/s of shift, and a p electron +1."]}, "run_times": {"this_property": ["r²SCAN single point with electric field gradients (8 atoms, 3,087 k-points): 26 s on 16 vCPUs (AMD EPYC).", "r²SCAN single point with electric field gradients (8 atoms, 1,445 k-points): 43 s on 4 vCPUs (AMD EPYC).", "r²SCAN single point (8 atoms, 676 k-points): 38 s on 4 vCPUs (AMD EPYC).", "Together these used 12 vCPU-minutes."]}}